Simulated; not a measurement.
{"property": "binding energies and charge levels of a defect pair", "host": "4H-SiC", "formula": "SiC", "space_group": "P6_3mc", "defect": "Be on a site of Si next to Ge on a site of Si", "symbol": "Be_Si–Ge_Si", "method": "The defects' values and the gaps are calculated by DFT, and not measured. The main ones are the hybrid HSE06's, with r²SCAN's beside them where those were obtained. The program is the DFT code, a plane-wave PAW code, at 420 eV, with one mean-value k-point in each supercell. In every functional the cell is held at r²SCAN's lattice, and the host's sites and the distances between them are r²SCAN's. At each charge r²SCAN relaxed many starts in the small cell (sites, bonds made or broken, spins and random moves), and the best of those in the main cell. HSE06 then relaxed the best few at the charges that might be stable, with further starts where a carrier might settle on one atom. In the main cell the lowest states' energies add r²SCAN's change from that k-point to a 2×2×2 mesh. Charged cells have Kumagai and Oba's correction (Phys. Rev. B 89, 195205), by our own code, with the static permittivity. Band edges are the perfect crystal's in the same functional, a hybrid's from a coarse mesh plus r²SCAN's change to a fine one, and they aren't shifted to the measured gap. As a check of the size, r²SCAN's lowest structures were relaxed again in the large cell. There is no spin–orbit coupling, dispersion term or vibrational energy. Each run's spin is collinear and fixed. Open shells with no net spin were tried only on dangling bonds in a covalent crystal, or where some moments had turned over by themselves. Holes on separate anions were mostly tried only with parallel spins, so their net spin is undecided.", "known_error": "Against 60 measured levels of pairs, most of them in Si and none a deep one in an oxide, this method's HSE06 missed by 0.09 eV on average and by at most 0.42, so close levels or spins may be in the wrong order, and 14 of the 60 came out metastable or at or beyond a band's edge. Against 18 measured binding energies HSE06 missed by 0.21 eV on average and by at most 0.74, nearly always binding too strongly. Other functionals' values weren't checked against measurements. Levels in wide-gap oxides and nitrides are probably less sure, since they move with the share of exact exchange. The large cell moved about 95% of r²SCAN's levels and bindings by 0.09 eV or less, though it tends to move a layered host's further. Searching 61 defects again, with three times the random moves, found a lower state in HSE06 for 5 of them, by 0.2 to 0.5 eV, and at 7 of 183 stable charges.", "definitions": "The two parts are nearest neighbours of their kinds of site, and an interstitial lies beside its partner or on an atom beside it. A binding energy is the separate parts' energy less the pair's, so it's positive where they attract. At a fixed charge the parts share it in the cheapest way that their counted states allow, which may leave a hole (h⁺) or an electron (e⁻) to the crystal. At a given Fermi level each has its own stable charge, and electrons come and go at that level. A neutral defect is the lowest of its neutral state and its charged ones with their carriers given to the crystal, at the band's edge or self-trapped. Each charge has the lowest sites, shape and spin that were found for it, so a level may join states on unlike sites. Levels are thermodynamic. Stable charges, structures and unlabelled values are HSE06's. A level at or just beyond an edge is of a localised state, and may lie inside the real gap, above all where HSE06's is too narrow. Another functional's values are for the same charges, from its own valence band, and may lie outside its own gap. They're left out where no such state was obtained in it, or its lowest isn't counted. A state isn't counted if a carrier has over 30% of its weight spread on the far half of the atoms, so shallow, hydrogen-like levels are missing, and such a donor or acceptor shows as charged across the gap. Nor is one in which the host breaks down at an extreme charge, by joining its anions with more holes than the parts bring or by further atoms leaving their sites, though most that have a milder charge's shape do count, as do most pairs with v_O at +2. Such states weren't searched in full. A state's energy is its cell's less the perfect cell's, with its electrons exchanged at the valence band's top and no reservoir for its atoms. Its nearest atoms are in Å from its middle. An atom's moment is the spin in its share of the cell, which can be a neighbour's dangling bond's. A small v is a vacancy.", "notes_with_values_in_HSE06_unless_they_name_another_method": ["Some of these results are doubtful; see the notes after them."], "band_gap_eV": {"HSE06": 3.14, "r2SCAN": 2.6}, "binding_energies": {"at_fixed_charge": [{"reaction": "Be_Si(0) + Ge_Si(0) → Be_Si–Ge_Si(0)", "binding_eV": {"HSE06": 0.0, "r2SCAN": 0.02, "r2SCAN_in_the_large_cell": 0.03}}, {"reaction": "Be_Si(-1) + Ge_Si(0) → Be_Si–Ge_Si(-1)", "binding_eV": {"HSE06": -0.01, "r2SCAN": 0.0, "r2SCAN_in_the_large_cell": 0.0}}, {"reaction": "Be_Si(-2) + Ge_Si(0) → Be_Si–Ge_Si(-2)", "binding_eV": {"HSE06": -0.01, "r2SCAN": -0.02, "r2SCAN_in_the_large_cell": -0.02}}], "by_fermi_level_in_HSE06": [{"fermi_level": "the valence band's top", "reaction": "Be_Si(0) + Ge_Si(0) → Be_Si–Ge_Si(0)", "binding_eV": {"HSE06": 0.0}}, {"fermi_level": "mid-gap", "reaction": "Be_Si(-2) + Ge_Si(0) → Be_Si–Ge_Si(-2)", "binding_eV": {"HSE06": -0.01}}, {"fermi_level": "the conduction band's bottom", "reaction": "Be_Si(-2) + Ge_Si(0) → Be_Si–Ge_Si(-2)", "binding_eV": {"HSE06": -0.01}}], "between_neutral_defects_in_HSE06": {"binding_eV": {"HSE06": 0.0}, "with_their_carriers_in_the_crystal": []}}, "stable_charges_in_HSE06": [0, -1, -2], "charge_transition_levels": [{"transition": "(0/-1)", "above_valence_band_eV": {"HSE06": 0.35, "r2SCAN": 0.17, "r2SCAN_in_the_large_cell": 0.21}, "below_conduction_band_in_HSE06_eV": 2.79}, {"transition": "(-1/-2)", "above_valence_band_eV": {"HSE06": 1.14, "r2SCAN": 0.83, "r2SCAN_in_the_large_cell": 0.82}, "below_conduction_band_in_HSE06_eV": 2.0}], "levels_at_or_just_beyond_an_edge_in_HSE06": [{"transition": "(+1/0)", "above_valence_band_eV": {"HSE06": -0.08, "r2SCAN": -0.14}, "below_conduction_band_in_HSE06_eV": 3.22}], "parts_alone": {"Be_Si": {"stable_charges_in_HSE06": [0, -1, -2], "charge_transition_levels": [{"transition": "(0/-1)", "above_valence_band_eV": {"HSE06": 0.35, "r2SCAN": 0.15, "r2SCAN_in_the_large_cell": 0.17}, "below_conduction_band_in_HSE06_eV": 2.79}, {"transition": "(-1/-2)", "above_valence_band_eV": {"HSE06": 1.13, "r2SCAN": 0.82, "r2SCAN_in_the_large_cell": 0.81}, "below_conduction_band_in_HSE06_eV": 2.01}]}, "Ge_Si": {"stable_charges_in_HSE06": [0], "charge_transition_levels": []}}, "states": [{"method": "HSE06", "charge": 1, "stable_for_fermi_levels_eV": null, "net_spin_μB": 1, "structure": "One Ge lies on a 4-fold site of Si, with 4 C at 1.95 to 1.97 Å. One Be lies 0.30 Å from a 4-fold site of Si, with 3 C at 1.75 to 1.87 Å. Those two atoms are 2.84 Å apart. Its largest moments, in μB, are 0.19 on C and 0.18 on C.", "energy_eV": {"HSE06": -3110.275}, "of_which_Kumagai_Oba_correction_eV": 0.104}, {"method": "HSE06, with r²SCAN's change to the finer mesh in its energy", "charge": 0, "stable_for_fermi_levels_eV": [0.0, 0.35], "net_spin_μB": 0, "structure": "One Ge lies on a 4-fold site of Si, with 4 C at 1.94 to 1.98 Å. One Be lies on a 4-fold site of Si, with 4 C at 1.77 to 2.14 Å. Those two atoms are 3.05 Å apart. Its largest moments, in μB, are -0.44 on C and 0.43 on C. With opposed moments it may be a broken-symmetry stand-in, in which case the true spin state and the gaps to other spins may differ.", "energy_eV": {"HSE06": -3110.357}, "of_which_Kumagai_Oba_correction_eV": 0, "nearest_atoms": ["Ge 0.83 -1.28 -0.06", "Be -0.83 1.28 0.06", "C -0.67 1.38 1.82", "C -2.22 0.49 -0.71", "C -0.74 -2.21 -0.73", "C 0.86 -1.28 1.89", "C 0.94 0.53 -0.77", "C 2.45 -2.20 -0.73", "C -0.66 3.26 -0.75"], "next_state_found": {"method": "HSE06, with r²SCAN's change to the finer mesh in its energy", "higher_by_eV": {"HSE06": 0.01}, "net_spin_μB": 2, "structure": "One Ge lies on a 4-fold site of Si, with 4 C at 1.94 to 1.98 Å. One Be lies on a 4-fold site of Si, with 4 C at 1.76 to 2.04 Å. Those two atoms are 3.10 Å apart. Its largest moments, in μB, are 0.46 on C, 0.37 on C, 0.28 on C and 0.14 on Be."}}, {"method": "HSE06, with r²SCAN's change to the finer mesh in its energy", "charge": -1, "stable_for_fermi_levels_eV": [0.35, 1.14], "net_spin_μB": 1, "structure": "One Ge lies on a 4-fold site of Si, with 4 C at 1.94 to 1.97 Å. One Be lies on a 4-fold site of Si, with 4 C at 1.82 to 2.25 Å. Those two atoms are 2.88 Å apart. Its largest moments, in μB, are 0.55 on C.", "energy_eV": {"HSE06": -3110.005}, "of_which_Kumagai_Oba_correction_eV": 0.197, "nearest_atoms": ["Ge 0.77 -1.22 -0.04", "Be -0.77 1.22 0.04", "C 0.78 0.61 -0.70", "C -2.30 0.52 -0.67", "C -0.76 1.41 1.86", "C -0.81 -2.17 -0.69", "C 0.78 -1.25 1.92", "C 2.37 -2.17 -0.69", "C -0.75 3.33 -0.72"], "next_state_found": {"method": "HSE06, with r²SCAN's change to the finer mesh in its energy", "higher_by_eV": {"HSE06": 0.03}, "net_spin_μB": 1, "structure": "One Be lies on a 4-fold site of Si, with 4 C at 1.80 to 2.30 Å. One Ge lies on a 4-fold site of Si, with 4 C at 1.92 to 1.97 Å. Those two atoms are 3.08 Å apart. Its largest moments, in μB, are 0.57 on C."}}, {"method": "HSE06, with r²SCAN's change to the finer mesh in its energy", "charge": -2, "stable_for_fermi_levels_eV": [1.14, 3.14], "net_spin_μB": 0, "structure": "One Ge lies on a 4-fold site of Si, with 4 C at 1.91 to 1.98 Å. One Be lies on a 4-fold site of Si, with 4 C at 1.87 to 1.92 Å. Those two atoms are 3.05 Å apart.", "energy_eV": {"HSE06": -3108.868}, "of_which_Kumagai_Oba_correction_eV": 0.708, "nearest_atoms": ["Ge 0.76 -1.32 0.00", "Be -0.76 1.32 0.00", "C 0.78 0.48 -0.65", "C -0.77 3.10 -0.63", "C -2.32 0.40 -0.62", "C -0.76 1.30 1.92", "C -0.82 -2.28 -0.65", "C 0.77 -1.36 1.97", "C 2.36 -2.29 -0.64"], "next_state_found": {"method": "HSE06, with r²SCAN's change to the finer mesh in its energy", "higher_by_eV": {"HSE06": 0.06}, "net_spin_μB": 0, "structure": "One Ge lies on a 4-fold site of Si, with 4 C at 1.92 to 1.98 Å. One Be lies on a 4-fold site of Si, with 4 C at 1.87 to 1.91 Å. Those two atoms are 3.06 Å apart."}}], "search": {"charges_tried": [-4, -3, -2, -1, 0, 1, 2, 3, 4], "r2SCAN_relaxations_in_the_small_cell": 383, "r2SCAN_relaxations_in_the_main_cell": 40, "HSE06_relaxations": 22}, "host_crystal": {"lattice": "relaxed in r²SCAN", "primitive_cell_Å": ["3.0775 0.0000 0.0000", "-1.5388 2.6652 0.0000", "0.0000 0.0000 10.0765"], "atoms_Å": ["Si 0.0000 0.0000 10.0762", "Si 0.0000 0.0000 5.0380", "Si 0.0000 1.7768 2.5194", "Si 1.5388 0.8884 7.5577", "C 0.0000 0.0000 1.8885", "C 0.0000 0.0000 6.9268", "C 0.0000 1.7768 4.4143", "C 1.5388 0.8884 9.4526"], "static_permittivity_in_r2SCAN_xx_yy_zz": [9.7, 9.7, 10.4], "supercells": {"small": {"atoms": 96, "nearest_image_Å": 10.7}, "main": {"atoms": 160, "nearest_image_Å": 12.3, "matrix": [[0, 4, 0], [2, -1, -1], [-5, -2, 0]], "k_point": [0.188, 0.145, 0.25]}, "large": {"atoms": 320, "nearest_image_Å": 15.9}}}, "notes_on_the_results": {"notes_with_values_in_HSE06_unless_they_name_another_method": ["Be_Si–Ge_Si(+1) has another spin within 0.1 eV, so its spin is undecided.", "Be_Si–Ge_Si(+1) is at one k-point alone, with no change to the finer mesh.", "Be_Si–Ge_Si(0) has another spin within 0.1 eV, so its spin is undecided.", "Be_Si(0) has another spin within 0.1 eV, so its spin is undecided."]}, "run_times": ["search of many r²SCAN relaxations, four at a time, in the small cell, 12 runs (96 atoms): 347 to 1,208 s each on 16 vCPUs (AMD EPYC).", "r²SCAN relaxation, in the main cell, 41 runs: 27 to 248 s each on 8 vCPUs (AMD EPYC, Intel Xeon).", "HSE06 band edges, in the primitive cell (8 atoms): 8 s on 32 vCPUs (AMD EPYC).", "r²SCAN band edges, in the primitive cell, 2 runs (8 atoms): 6 to 10 s each on 32 vCPUs (AMD EPYC).", "HSE06 relaxation, in the main cell, 23 runs: 5 to 15 s each on one H100.", "r²SCAN single point, in the main cell on 2×2×2 k-points, 32 runs: 26 to 141 s each on 16 vCPUs (AMD EPYC, Intel Xeon).", "r²SCAN single point, in the main cell, 15 runs: 20 to 112 s each on 8 vCPUs (AMD EPYC, Intel Xeon).", "r²SCAN relaxation, in the large cell: 31 s on 32 vCPUs (AMD EPYC).", "r²SCAN relaxation, in the large cell, 4 runs: 5 to 9 s each on one H100."]}